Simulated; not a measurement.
{"formula": "YMg2Au2Zn2", "space_group": "R-3m", "property": "electric field gradients and quadrupole couplings", "method": {"name": "r²SCAN", "program": "dft", "known_error": "These runs use's own PAW data, which differ from the ground state's."}, "notes": ["The gradients are for atoms at rest. Vzz is the tensor's principal value of largest size. A coupling is the size of eQVzz/h, for the isotope's tabulated quadrupole moment Q (Stone, IAEA, INDC(NDS)-0833, 2021).", "Spin–orbit coupling is left out, which can move the gradients at and beside Au. In our tests it moved some heavy elements' by next to nothing, and Bi's in Bi₂Se₃ by over half."], "caution": "Some of these results are doubtful; see the notes after them.", "values": {"sites": {"Y": {"Vzz_1e21_V_per_m2": -0.45, "asymmetry": 0.0}, "Mg": {"Vzz_1e21_V_per_m2": -0.32, "asymmetry": 0.0, "isotope": "25Mg", "quadrupole_coupling_size_MHz": 1.52, "highest_NQR_line_MHz": 0.457}, "Au": {"Vzz_1e21_V_per_m2": 20.6, "asymmetry": 0.0, "Vzz_axis": "along c (towards a neighbouring Mg)", "isotope": "197Au", "quadrupole_coupling_size_MHz": 272, "highest_NQR_line_MHz": 136}, "Zn": {"Vzz_1e21_V_per_m2": 9.9, "asymmetry": 0.0, "isotope": "67Zn", "quadrupole_coupling_size_MHz": 29.2, "highest_NQR_line_MHz": 8.76}}}, "structure": {"cell": {"a": 4.491, "c": 23.519}, "sites": [["Y", "3a", 0, 0, 0], ["Mg", "6c", 0, 0, 0.1335], ["Au", "6c", 0, 0, 0.2528], ["Zn", "6c", 0, 0, 0.408]], "relaxed_in": "r²SCAN", "starting_structure": "a calculated one from the Alexandria database"}, "ground_state": {"method": "r²SCAN", "program": "dft", "energy_above_hull_meV_per_atom": 40, "magnetic_order": "none"}, "notes_on_the_results": {"notes": ["By Löwdin's projections in the DFT code, Au's d orbitals hold 9.73 electrons, and dxy + dx²−y² − (dxz + dyz)/2 − dz² is −0.02, with z along the axis of Vzz. These counts move charge from anions to cations, so they compare only between sites with like neighbours, and to about 0.03 electron. A positive imbalance makes Vzz more positive, but uneven p orbitals, which aren't counted, often outweigh it.", "The gradient at Au is less sure than the known error says. Those of linear gold(I) were 11 to 38% too small, and those of square-planar gold(III) up to 1.9 mm/s off, most of all where the measured one is near zero.", "At Y, Mg and Zn, a coarser mesh of k-points may change the gradient by up to a quarter, or by 0.04 × 10²¹ V/m² where it is small."]}, "run_times": {"this_property": ["r²SCAN single point with electric field gradients (7 atoms, 2,916 k-points): 1.8 min on 4 vCPUs (Intel Xeon).", "r²SCAN single point with electric field gradients on a coarser k-mesh as a check (7 atoms, 1,372 k-points): 49 s on 4 vCPUs (Intel Xeon).", "r²SCAN single point (7 atoms, 784 k-points): 20 s on 4 vCPUs (AMD EPYC).", "Together these used 12 vCPU-minutes."]}}